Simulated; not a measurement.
{"formula": "GeO2", "space_group": "Ima2", "property": "Bader charges", "method": {"name": "r²SCAN, with Bader's analysis of the density", "program": "our DFT code", "known_error": "In our tests on over 100 crystals, our DFT code's and VASP's mean charges of an element differed by 0.01 e in the median, and by about 0.3 e at most, in perchlorates, where our DFT code's match a calculation with all the electrons."}, "notes": ["A Bader charge is not an oxidation state: in a salt it's usually smaller, and in an alloy it also counts how the atoms share the space.", "Our own script averages the atoms' charges, and gives any maximum of the density on a bond between two like atoms of a non-metal or metalloid to those atoms.", "The remaining notes are on the crystal's structure and ground state.", "The gap in r²SCAN is typically 20 to 30% too narrow, by our tests."], "structure": {"cell": {"a": 10.893, "b": 8.327, "c": 5.086}, "sites": [["Ge", "8c", 0.105, 0.139, 0], ["O", "4a", 0, 0, 0.1136], ["O", "4b", 0.25, 0.0585, 0.0655], ["O", "8c", 0.0853, 0.1785, 0.6659]], "relaxed_in": "r²SCAN", "starting_structure": "a calculated one from the Alexandria database"}, "values": {"mean_charges_e": {"Ge": 2.55, "O": -1.28}, "mean_basin_volumes_Å3": {"Ge": 7.8, "O": 18.2}}, "ground_state": {"method": "r²SCAN", "program": "our DFT code", "energy_above_hull_meV_per_atom": 96, "magnetic_order": "none"}, "notes_on_the_results": {"notes": ["The basins leave out 23% of the cell, where the density is under 0.001 electrons per bohr³.", "The remaining notes are on the crystal's structure and ground state.", "The crystal lies 96 meV per atom above another structure of this formula, one from the Materials Project in space group P4_2/mnm."]}, "run_times": {"this_property": ["Our DFT code, r²SCAN single point with Bader charges (12 atoms, 192 k-points): 22 s on 4 vCPUs (AMD EPYC)."]}}